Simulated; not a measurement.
{"material": "amorphous Zn₄₂Sn₃₁Ga₂₂In₅ oxide", "nominal_atomic_percent": {"Ga": 9.0, "In": 2.04, "O": 59.1, "Sn": 12.68, "Zn": 17.18}, "how_its_cells_were_made": "The learned potential PET-MAD-S 1.6 cooled 6 melts of about 99 atoms (starting temperature 3400 to 4000 K) at 76 to 87 K/ps, with its pressure corrected to DFT's, to 45% of their starting temperature, and then to 300 K in a few ps. VASP, in r²SCAN+rVV10 without spin, then relaxed each glass's atoms and volume at 0 K. Springs kept the hot anions from pairing. So fast a quench leaves more disorder than a real glass has, and the composition may really crystallise or unmix.", "cell": "Number 3 of 6. One cell's values scatter about the glass's.", "atoms_in_the_cell": {"Ga": 8, "In": 2, "O": 58, "Sn": 13, "Zn": 17}, "structure": {"method": "A learned potential's quench, last relaxed in r²SCAN+rVV10 by our DFT code.", "cubic_cell_side_angstrom": 10.647, "positions_angstrom": {"Ga": [[8.96, 4.13, 9.13], [6.0, 0.53, 9.04], [5.81, 3.48, 3.74], [0.48, 3.49, 4.32], [0.74, 5.22, 7.31], [1.42, 2.79, 8.83], [8.47, 7.15, 7.78], [0.12, 8.48, 9.99]], "In": [[3.18, 8.55, 5.18], [8.44, 0.26, 1.07]], "O": [[4.98, 5.11, 4.15], [7.25, 2.95, 4.82], [2.41, 4.28, 4.55], [9.79, 1.98, 0.44], [2.52, 0.97, 1.46], [4.2, 7.04, 8.98], [1.31, 5.93, 8.93], [5.05, 4.46, 9.95], [0.62, 7.32, 0.65], [4.48, 9.86, 4.24], [3.67, 9.07, 7.2], [1.77, 3.59, 7.22], [4.5, 6.35, 1.42], [10.15, 7.34, 3.65], [5.56, 9.38, 9.32], [3.49, 1.18, 6.71], [9.7, 7.63, 6.4], [7.07, 7.86, 4.05], [9.82, 3.99, 3.03], [7.3, 8.55, 7.07], [7.98, 5.62, 5.06], [3.95, 3.56, 2.02], [9.59, 0.01, 7.57], [1.58, 5.34, 2.06], [7.56, 3.95, 10.35], [10.16, 2.8, 8.52], [1.62, 1.89, 4.35], [10.27, 10.16, 0.05], [1.62, 9.41, 3.16], [9.36, 10.26, 4.96], [2.69, 7.03, 3.81], [10.16, 0.85, 2.86], [9.44, 5.33, 7.77], [1.17, 8.88, 8.55], [7.55, 3.52, 7.69], [9.1, 7.79, 9.45], [9.74, 2.42, 5.33], [6.46, 7.12, 10.53], [4.81, 7.17, 5.95], [1.47, 9.79, 5.87], [4.58, 1.41, 9.86], [1.88, 6.56, 6.48], [7.81, 1.83, 2.25], [2.92, 9.06, 0.15], [6.86, 0.22, 4.39], [1.48, 0.96, 9.05], [6.26, 0.66, 7.22], [2.07, 3.57, 10.33], [10.58, 4.81, 5.56], [5.0, 9.36, 1.65], [4.53, 2.23, 4.38], [9.96, 4.6, 0.05], [8.14, 5.93, 1.57], [7.75, 0.73, 9.76], [7.8, 9.17, 1.84], [6.65, 3.99, 2.19], [6.71, 6.26, 7.84], [4.47, 4.19, 6.79]], "Sn": [[8.69, 3.59, 1.41], [6.22, 9.38, 3.2], [9.79, 0.94, 9.24], [3.14, 2.86, 5.84], [4.68, 8.07, 0.07], [3.41, 5.36, 2.85], [6.24, 5.34, 0.78], [5.43, 8.08, 7.69], [5.85, 4.5, 8.16], [0.62, 0.04, 4.31], [1.1, 5.36, 0.17], [8.61, 4.03, 6.01], [8.45, 1.39, 4.11]], "Zn": [[3.17, 2.05, 2.92], [0.66, 1.08, 1.26], [3.15, 9.77, 2.08], [2.46, 7.48, 8.28], [5.13, 0.59, 5.61], [1.1, 7.56, 2.52], [8.88, 5.89, 3.32], [10.64, 9.15, 7.04], [3.54, 5.69, 5.82], [0.47, 6.74, 5.15], [8.2, 7.65, 0.58], [8.78, 8.35, 4.76], [3.95, 3.03, 0.13], [2.39, 10.5, 7.59], [6.26, 6.4, 4.95], [7.87, 10.38, 6.82], [3.07, 0.26, 10.22]]}}, "density": {"method": "The volume that VASP's r²SCAN+rVV10 gave after the learned potential's quench.", "known_error": "It was 4% from the measured density (root mean square) in 45 oxide glasses and dense films.", "g_per_cm3": 6.01}, "thermal_conductivity": {"method": "Calculated by the harmonic theory of Allen and Feldman, in r²SCAN+rVV10 without spin, by our plane-wave PAW DFT code. That relaxed the cell's atoms again at its volume, to 0.003 eV/Å, and found its force constants by perturbation theory, at 500 eV and Γ. They were interpolated to 4×4×4 wavevectors, with the long-ranged forces of the Born charges. A mode's diffusivity sums its couplings to the others by the heat flux, and we gave that sum's delta function a Gaussian's standard deviation of 1 meV, which is four spacings of the lower half of the modes. The modes have Bose–Einstein statistics, and the structure is frozen at every temperature. Anharmonicity, the long free paths of sound waves, any electrons' heat and a film's interfaces are left out.", "known_error": "It usually reads low, and it failed its check on films. For about 55 bulk oxide glasses at room temperature, it gave a median 0.8 of the measured value, and 0.65 to 1.1 for eight in ten. About a quarter of those were measured as diffusivities, which we multiplied by our own heat capacities. For 19 oxide and nitride films the median was 0.8 too, but that range was 0.5 to 1.6, and it predicted the changes between one laboratory's films no better than assuming none. In–Zn and In–Ga–Zn oxides read 0.45 to 0.75, and no oxide of Hf or Zr could be checked. Other temperatures are nearly unchecked, and the cold values can be much lower still, as Si₃N₄'s was at 100 K.", "at_300_k_w_per_m_k": 0.829, "along_x_y_and_z_at_300_k_w_per_m_k": [0.856, 0.757, 0.875], "by_temperature_w_per_m_k": {"100 K": 0.468, "150 K": 0.614, "200 K": 0.713, "250 K": 0.782, "300 K": 0.829, "400 K": 0.887, "500 K": 0.919, "600 K": 0.937}}, "dielectric_response": {"method": "Perturbation theory in r²SCAN+rVV10 by our DFT code, on a shifted 2×2×2 mesh, with the ions' part from the harmonic modes at Γ. One soft mode can dominate that part in a cell.", "known_error": "These weren't themselves checked against measurements. In 356 oxide cells both constants were a median 2% above those of a method in VASP, whose static constant erred by about 25% against measured oxides. That one was 1.6 to 1.8 times too high for five of nine films with much La or Zr, and only 0.4 to 0.6 of the four highest measured constants, those of Nb₂O₅, SrTa₂O₆, LaLuO₃ and a bismuth borate.", "electronic_dielectric_constant": 4.18, "static_dielectric_constant": 15.2, "mean_born_charges_e": {"Ga": 3.03, "In": 3.18, "O": -2.06, "Sn": 3.97, "Zn": 2.18}}, "run_times": ["r²SCAN+rVV10 relaxation, perturbation theory with a field and Allen–Feldman sums in our DFT code (98 atoms): 609 s on 16 vCPUs (AMD EPYC)."]}